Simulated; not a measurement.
{"step": "Rh(cyclo[CCHCHCHCH])* → Rh* + cyclo[CCHCHCHCH]*", "face": "Rh(111)", "about": "Part of a network of reactions for the thermal atomic layer deposition of Rh on itself. The slab was cut from the crystal at rev-vdW-DF2's lattice (a = 3.811 Å), and is 6.6 Å thick, with its lowest 50% of atoms held. In rev-vdW-DF2's tests of this slab with Cl, CO and an adatom, a finer k-mesh than the energies' moved an energy of adsorption by up to 0.01 eV (0.6%), a wider cell (where the site was the same) by 0.04 eV (2.1%), and more held layers by 0.06 eV (3.0%), where the percentages are of those energies' mean size. The clean slab has no moment in rev-vdW-DF2, but r²SCAN+rVV10 has a magnetic state that is 3 meV an atom lower, which isn't used.", "method": "Plane-wave PAW DFT in our DFT code. rev-vdW-DF2 made the structures and vibrations, from starts that learned potentials proposed, and r²SCAN+rVV10, optB88-vdW and RPBE are single points on those structures. optB88-vdW is close kin to rev-vdW-DF2, so their agreement shows little, and RPBE has no dispersion, so it binds large fragments too weakly. A star marks what is adsorbed. Each fragment is alone in its cell on a clean face, where a film that grows is crowded and rough. Energies are electronic, with no zero-point energy unless they say so. The slab is Rh64, with its lowest 32 atoms held, in a cell of 1.01 nm² by 22.5 Å, with a dipole correction. Its k-mesh is 2×2 shifted for structures and 3×3 shifted for energies, which are extrapolated from a Gaussian smearing of 0.2 eV. Each energy had a search for lower electronic states. rev-vdW-DF2's also tested for a magnet, and the other methods have spin only where it found one. Wavenumbers are with the slab held still, so by the reduced mass the stretch of a bond to one of its atoms is too low, by up to about half where that atom is much the lighter. Reactants and products are each at their lowest found, and apart, from runs that aren't among those timed here. Atoms count as bonded within 1.22 times the sum of their covalent radii plus 0.1 Å, and hollows of different stacking aren't told apart.", "search": "The learned potential PET-MAD began 32 scans, and refined the lowest, which it also tried at 24 other places. Another learned potential climbed from 32 copies of the lowest tops. DFT tried 5 of the lowest paths, and a lower one may exist. Moves between sites and conformers are taken to be faster than the step. One calculator jumped between all these structures, which is the likely cause of any warning on its trajectory's energy.", "known_errors": ["Against 15 barriers of small molecules on Ru, Rh, Ir and NiAl, derived from measurements (three are those of functionals that match molecular beams, one of them RPBE), the mean absolute error was 0.41 eV (46% of the mean size) in rev-vdW-DF2, 0.50 (55%) in r²SCAN+rVV10, 0.35 (39%) in optB88-vdW and 0.16 (18%) in RPBE. On average rev-vdW-DF2 put the 7 from the gas 0.56 eV (77%) too low, the 5 splittings on the surface 0.29 eV (31%) too low and the 3 recombinations 0.28 eV (22%) too high. In rev-vdW-DF2, 29 differences between them of over 0.2 eV (0.87 on average) were 58% off, and 86% had the right sign. So rev-vdW-DF2 missed our pass mark (0.2 eV and 25%, with differences under 50% off and 85% right in sign). RPBE met it. Trends between faces are barely tested. No measured case had a halogen, a precursor or a large ligand, or was on Mo or a silicide.", "In all 26 whole reactions that were checked against tabulated enthalpies (of metal halides, carbonyls and RuO₄), all four methods put the way from the gaseous precursor to the film too far uphill, by a mean 1.6 to 1.9 eV a molecule (47% to 57% of the mean size). Their spread doesn't show this error, and how it's shared among the steps is unknown.", "A random 162 steps were searched again on PET-MAD alone, about three times as hard and from another seed. In rev-vdW-DF2 its top was over 0.1 eV lower (about 14% of a typical barrier) in 24, and that much higher in 11. Only 10 of the lower ones were converged saddles that lead to the products, and those were at most 0.5 eV lower.", "As a test of the program alone, VASP made r²SCAN+rVV10 single points on the same structures for 1099 steps of smaller fragments without spin. Its barriers differed from our DFT code's by a mean 0.004 eV (0.6% of their mean size), and by at most 0.03."], "outcome": "The top is a saddle that was converged on DFT's forces, with a negative curvature along its mode. DFT relaxations from its two sides gave the structures before and after it. Those could stop at 0.05 eV/Å, so either may be a shelf and no true minimum.", "top_above_the_reactants_eV": {"rev-vdW-DF2": 0.92, "r²SCAN+rVV10": 1.01, "optB88-vdW": 0.87, "RPBE": 0.88, "range": "0.14 eV, 15% of their mean size (0.14 eV without RPBE)"}, "reaction_energy_eV": {"rev-vdW-DF2": 0.83, "r²SCAN+rVV10": 0.91, "optB88-vdW": 0.81, "RPBE": 0.78, "range": "0.13 eV, 16% of their mean size (0.10 eV without RPBE)", "signs": "agree"}, "rates": {"about": "By transition-state theory, at kT/h over the highest in free energy of the top and the two sides, with no tunnelling, diffusion or count of equivalent paths. Where two fragments meet, a constant is per site, and is to be multiplied by both coverages. The adsorbate's atoms vibrate harmonically on a rigid slab, with imaginary modes and those under 50 cm⁻¹ raised to that, which understates the entropy of what is loosely bound.", "°C": [200, 300, 400], "forward": {"rev-vdW-DF2_zero_point_change_to_the_top_eV": -0.03, "rev-vdW-DF2_prefactor_over_the_top_at_300_°C_per_s": "4.6e+12", "log10_rate_constant_per_s": {"rev-vdW-DF2": [3.1, 4.8, 6.0], "r²SCAN+rVV10": [2.2, 4.0, 5.3], "optB88-vdW": [3.6, 5.2, 6.4], "RPBE": [3.6, 5.2, 6.3], "range": [1.4, 1.2, 1.1], "range_without_RPBE": [1.4, 1.2, 1.1]}}, "backward": {"rev-vdW-DF2_zero_point_change_to_the_top_eV": 0.0, "rev-vdW-DF2_prefactor_over_the_top_at_300_°C_per_s": "2.0e+12", "log10_rate_constant_per_s": {"rev-vdW-DF2": [11.4, 11.6, 11.7], "r²SCAN+rVV10": [11.3, 11.4, 11.6], "optB88-vdW": [11.6, 11.7, 11.8], "RPBE": [11.3, 11.5, 11.6], "range": [0.3, 0.3, 0.2], "range_without_RPBE": [0.3, 0.3, 0.2]}}}, "in_rev-vdW-DF2": {"apart": {"Rh(cyclo[CCHCHCHCH])*": "Rh to 3 Rh; C to 1 Rh (×5)", "Rh*": "Rh to 3 Rh", "cyclo[CCHCHCHCH]*": "C to 3 Rh; C to 1 Rh (×4)"}, "along_the_path": {"before": {"eV_against_the_top_on_the_structures_mesh": -0.78, "parting_Rh1–C2_Å": 1.96, "bonded": "Rh to 3 Rh; C to 1 Rh (×5)"}, "top": {"eV_against_the_top_on_the_structures_mesh": 0.0, "parting_Rh1–C2_Å": 3.44, "bonded": "Rh to 4 Rh; C to 3 Rh; C to 1 Rh (×4)"}, "after": {"eV_against_the_top_on_the_structures_mesh": -0.06, "parting_Rh1–C2_Å": 4.06, "bonded": "Rh to 3 Rh; C to 3 Rh; C to 1 Rh (×4)"}}, "at_the_top": {"bonds_to_the_slab_Å": {"Rh1–Rh(s)": [2.41, 2.43, 2.84, 2.88], "C2–Rh(s)": [2.04, 2.39, 2.4], "C3–Rh(s)": [2.08], "C5–Rh(s)": [2.29], "C7–Rh(s)": [2.31], "C9–Rh(s)": [2.08]}, "own_bonds_Å": {"C2–C3": 1.48, "C3–C5": 1.48, "C5–C7": 1.43, "C2–C9": 1.48, "C7–C9": 1.48}, "bader_charge_e": -0.32, "bader_charges_e": {"Rh1": -0.01, "C2": -0.2, "C3": -0.1, "C5": -0.09, "C7": -0.09, "C9": -0.1}, "work_function_eV": {"clean": 5.43, "with_it": 4.46}, "d_band_centre_of_the_bonded_atoms_when_clean_eV": -1.77, "largest_move_of_a_slab_atom_Å": 0.4, "wavenumbers_cm-1": "21i 88 109 162 176 190 285 355 392 594 616 721 747 756 763 788 860 929 936 976 1026 1079 1207 1213 1283 1347 3063 3066 3094 3107", "structure_Å": "Rh1 0.00 0.00 1.94; C2 3.41 0.40 1.75; C3 3.59 -1.03 2.04; H4 2.81 -1.67 2.46; C5 5.02 -1.28 2.29; H6 5.40 -2.18 2.77; C7 5.70 -0.03 2.28; H8 6.67 0.16 2.76; C9 4.71 1.04 2.04; H10 4.81 2.04 2.48; Rh(s) 2.08 1.15 0.39; Rh(s) -1.91 -1.11 0.08; Rh(s) 0.78 -1.21 -0.02; Rh(s) -0.61 1.30 0.00; Rh(s) 3.45 -1.19 -0.03; Rh(s) 4.80 1.25 -0.03; Rh(s) 6.12 -1.10 0.29"}}, "doubts": ["Some of these results are doubtful; see the notes after them."], "notes_on_the_results": {"doubts": ["Rh(cyclo[CCHCHCHCH])* has a ring that lies on the slab, and holds its Rh by only one carbon, so it's well on the way to splitting."]}, "run_times": ["a search for a fragment's poses with the learned potential PET-MAD (74 atoms): 256 s on 16 vCPUs (AMD EPYC).", "a search for a step's saddles with the learned potential PET-MAD (74 atoms): 1,406 s on 16 vCPUs (AMD EPYC).", "rev-vdW-DF2 search for a saddle and its ends in our DFT code, with the learned potential PET-MAD choosing the steps, 2 runs (74 atoms): 279 to 1,023 s each on 16 vCPUs (AMD EPYC).", "rev-vdW-DF2 relaxation of a slab in our DFT code (64 atoms): 27 s on 16 vCPUs (AMD EPYC).", "rev-vdW-DF2 single point on a slab in our DFT code, with a search for lower electronic states, 3 runs (64 to 74 atoms): 21 to 263 s each on 16 vCPUs (AMD EPYC).", "r²SCAN+rVV10 single point on a slab in our DFT code, with a search for lower electronic states, 2 runs (64 to 74 atoms): 103 to 132 s each on 16 vCPUs (AMD EPYC).", "optB88-vdW single point on a slab in our DFT code, with a search for lower electronic states, 2 runs (64 to 74 atoms): 37 to 43 s each on 16 vCPUs (AMD EPYC).", "RPBE single point on a slab in our DFT code, with a search for lower electronic states, 2 runs (64 to 74 atoms): 26 to 37 s each on 16 vCPUs (AMD EPYC).", "searches for saddles and their ends with a learned potential, and not DFT (74 atoms): 25 s on one shared H100.", "rev-vdW-DF2 force constants of an adsorbate by finite differences in our DFT code, 2 runs (74 atoms): 318 to 344 s each on 16 vCPUs (AMD EPYC)."]}